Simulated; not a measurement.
{"formula": "La3Y2NpN6", "space_group": "C2/m", "property": "orbital make-up of the electronic states", "method": {"name": "r²SCAN, with Löwdin's projections of the states", "program": "our DFT code", "known_error": "In our tests on 61 crystals, our DFT code and VASP agreed within 0.05 eV on a centre and 1 point on a share nine times in ten, but another choice of orbitals often changes a share by 10 to 60% of itself, and typically moves a centre by 0.1 eV, or by 0.3 for an early metal's d and 0.7 for a metal's p."}, "notes": ["Our DFT code projects the states on free atoms' orbitals, made orthogonal by Löwdin's method, and our own script averages over energy, so counts and shares are approximate.", "A shell's centre is the mean energy of the middle 80% of its filled states, over all its element's atoms, and its marks are the means around their 10% and 90% points. Its count includes its share of the bonds, so a formally empty shell has one too.", "What a shell has below the lowest energy that is counted, as in the 2s bands of N, O and F, is left out, so its count can be short.", "Energies are from the Fermi level, and states are counted down to −12 eV. A shell may have gaps between its marks, so its centre is a mean and needn't be a level. Weight in a distant band can pull a mark far out, and the centre too.", "In reality the 5f states of Np are much changed by spin–orbit coupling and by correlation, which are left out, so their figures are only a rough guide.", "Densities of states are of both spins, and are converged to about 5%, except beside narrow peaks and in dips. Those at the Fermi level are averaged over about 0.1 eV, so beside a steep edge they take in its tail.", "The rest of the states lies in shells that aren't named, such as most elements' outer s, or in no orbital, as between the atoms. Most metals' empty p shells aren't projected on, so their neighbours' counts and shares take in part of that weight.", "The d shells of La, Y and Np are wide enough to take in part of the neighbours' states, so their weight in the filled states and at the Fermi level can be too high.", "The f shell of La is empty in the free atom, so its count is mixed in from other states, and its weight in the filled states and at the Fermi level depends much on the projection.", "The remaining notes are on the crystal's structure and ground state.", "A partly filled 5f shell has several states in r²SCAN, and a calculation can end in one that is up to 0.1 eV per atom above the lowest, with another gap and another ranking of the magnetic orders. In our tests, r²SCAN's volumes for metals with moments on uranium, plutonium or americium ran from 6% too small to 15% too large.", "The ground state's moments on neptunium are the spins alone, without the orbital moments that spin–orbit coupling brings. The real moments on neptunium, and their order, may be quite different, and in many such metals they vanish.", "DFT can miss strong correlation in the 5f bands of neptunium, so the real states at the Fermi level may be quite different.", "r²SCAN can give a metal moments that are too large, or that the real one lacks, and can choose the wrong order."], "values": {"filled_shells": {"La 5d": {"electrons_per_atom": 1.5, "centre_eV": -2.75, "lower_mark_eV": -4.1, "upper_mark_eV": -0.7}, "La 4f": {"electrons_per_atom": 0.2, "centre_eV": -2.48, "lower_mark_eV": -3.7, "upper_mark_eV": -1.1}, "Y 4d": {"electrons_per_atom": 1.4, "centre_eV": -2.76, "lower_mark_eV": -4.0, "upper_mark_eV": -1.1}, "Np 6d": {"electrons_per_atom": 1.7, "centre_eV": -3.17, "lower_mark_eV": -4.2, "upper_mark_eV": -1.9}, "Np 5f": {"electrons_per_atom": 3.8, "centre_eV": -1.28, "lower_mark_eV": -2.8, "upper_mark_eV": -0.6}, "N 2p": {"electrons_per_atom": 4.0, "centre_eV": -2.79, "lower_mark_eV": -3.9, "upper_mark_eV": -1.9}}, "states_at_the_fermi_level_per_eV_per_atom": 0.19, "mean_states_per_eV_per_atom_in_ranges_from_the_fermi_level": {"−1.5 to 0 eV": 0.22, "−0.3 to 0 eV": 0.16, "0 to 0.3 eV": 0.24, "0 to 1.5 eV": 0.48}, "shares_at_the_fermi_level_percent": {"La 5d": 42, "Y 4d": 18, "Np 5f": 17, "N 2p": 11, "Np 6d": 6, "La 4f": 5, "the rest": 1}, "states_at_the_fermi_level_per_eV_per_atom_of_its_element": {"La 5d": 0.32, "La 4f": 0.036, "Y 4d": 0.2, "Np 6d": 0.13, "Np 5f": 0.39, "N 2p": 0.041}}, "structure": {"cell": {"a": 6.204, "b": 10.741, "c": 6.287, "beta": 109.19}, "sites": [["La", "2a", 0, 0, 0], ["La", "4g", 0, 0.3317, 0], ["Y", "4h", 0, 0.1664, 0.5], ["Np", "2d", 0, 0.5, 0.5], ["N", "4i", 0.2513, 0, 0.7284], ["N", "8j", 0.2371, 0.3381, 0.7256]], "relaxed_in": "r²SCAN", "starting_structure": "a calculated one from the Alexandria database"}, "ground_state": {"method": "r²SCAN", "program": "our DFT code", "energy_above_hull_meV_per_atom": 14, "magnetic_order": "antiferromagnetic"}, "notes_on_the_results": {"notes": ["Within 1.5 eV of the Fermi level the density of states, per eV and atom and averaged over about 0.1 eV, is highest (0.88) at −0.80 eV. It stays above half of that from −0.93 to −0.68 eV. Unaveraged, it is under 0.002, as in a gap or a very light band, from about −1.54 to −0.99 eV."]}, "run_times": {"this_property": ["Our DFT code, r²SCAN single point with density of states (24 atoms, 144 k-points, 726-point k-mesh for the density of states, spin-polarised): 5.2 min on 16 vCPUs (Intel Xeon)."]}}